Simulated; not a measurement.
{"formula": "AgCuZrTe3", "space_group": "C2/m", "property": "relaxed structure and formation energy", "method": {"name": "r²SCAN+rVV10", "program": "dft", "known_error": "On compounds with a large volume per atom in our tests, it missed measured formation enthalpies by 0.06 eV per atom and volumes by 1.7% on average. Its competing phases and elements may have used any of our builds. Put on one zero, their energies agreed within 0.13 meV per atom in nine of ten, but about one magnetic run in fifty ended in another state."}, "notes": ["A learned potential took the relaxation's first steps, and DFT finished it. No distortion of lower symmetry was looked for, except any that an order of spins or orbitals brings, so the crystal may be unstable against one.", "The values with spin–orbit coupling rest on a further run, with no atom moved. All the others leave it out.", "The hull is built from a list of measured and predicted phases of these elements, in the same method. Most of those were relaxed by a learned potential and then loosely by DFT, which in a few left the potential's cell as it was.", "In our tests the cohesive energies of 22 transition metals missed by 0.4 eV per atom on average, and a compound carries its elements' errors in proportion.", "A label such as Te1 counts that element's sites, in the structure's order.", "Our list of phases has no other structure of this formula, so none was compared.", "r²SCAN+rVV10 puts Cu's and Ag's filled d levels too high, so such a compound's gap is typically 0.6 to 1.1 eV too narrow, and can close.", "With spin–orbit coupling a gap in r²SCAN+rVV10 is usually too narrow, so it needn't be nearer the real one than the gap without."], "caution": "Some of these results are doubtful; see the notes after them.", "structure": {"cell": {"a": 20.537, "b": 4.095, "c": 7.612, "beta": 95.57}, "sites": [["Ag", "4i", 0.2038, 0, 0.4486], ["Cu", "4i", 0.4562, 0, 0.8586], ["Zr", "4i", 0.1453, 0, 0.0577], ["Te", "4i", 0.0716, 0, 0.3452], ["Te", "4i", 0.2542, 0, 0.7998], ["Te", "4i", 0.4149, 0, 0.1685]], "relaxed_in": "r²SCAN+rVV10", "before_relaxation": {"source": "a calculated one, made by putting other elements into a structure from the Materials Project or the Crystallography Open Database and relaxing it with the learned potential PET-OMat", "space_group": "C2/m", "cell": {"a": 20.726, "b": 4.124, "c": 7.736, "beta": 96.11}, "sites": [["Ag", "4i", 0.2039, 0, 0.4485], ["Cu", "4i", 0.4554, 0, 0.8568], ["Zr", "4i", 0.1453, 0, 0.063], ["Te", "4i", 0.072, 0, 0.3458], ["Te", "4i", 0.2534, 0, 0.802], ["Te", "4i", 0.4146, 0, 0.1631]]}}, "values": {"formation_energy_eV_per_atom": -0.589, "energy_above_hull_meV_per_atom": 0, "cohesive_energy_eV_per_atom": 4.05, "band_gap_eV": 0.38, "gap_is_direct": false, "least_direct_gap_eV": 0.48, "density_g_per_cm3": 6.73, "volume_Å3_per_atom": 26.55, "magnetic_order": "none", "formation_energy_with_spin_orbit_eV_per_atom": -0.581, "band_gap_with_spin_orbit_eV": 0.26, "least_direct_gap_with_spin_orbit_eV": 0.39, "dimensions_of_bonding": 3, "is_polar": false, "nearest_neighbours_Å": {"Cu–Te": 2.58, "Ag–Te": 2.75, "Zr–Te": 2.78}, "neighbours": {"Ag": "4 Te (1 at 2.75, 1 at 2.77 and 2 at 2.97 Å), 2 Ag at 2.85 Å and 1 Zr at 3.10 Å [AgTe₄, with angles of 87, 99, 121 and 123°]", "Cu": "4 Te (1 at 2.58, 2 at 2.60 and 1 at 2.68 Å), 1 Cu at 2.67 Å and 2 Zr at 3.03 Å [CuTe₄ tetrahedron, angles 97 to 119°]", "Zr": "6 Te at 2.78 to 3.12 Å, 2 Cu at 3.03 Å and 1 Ag at 3.10 Å [ZrTe₆ octahedron, uneven bonds, angles 74 to 104°]", "Te1": "2 Cu at 2.60 Å, 1 Ag at 2.75 Å and 1 Zr at 2.78 Å", "Te2": "3 Ag (1 at 2.77 and 2 at 2.97 Å) and 3 Zr (2 at 3.03 and 1 at 3.12 Å)", "Te3": "2 Cu at 2.58 and 2.68 Å and 2 Zr at 2.88 Å"}, "lowest_mixture_of_other_formulas": [{"formula": "Cu2ZrTe3", "space_group": "C2/m", "share_of_atoms": 0.5, "formation_energy_eV_per_atom": -0.595, "structure_is_from": "the Materials Project"}, {"formula": "Ag2Te", "space_group": "P2_1/c", "share_of_atoms": 0.25, "formation_energy_eV_per_atom": -0.081, "structure_is_from": "the Materials Project"}, {"formula": "ZrTe2", "space_group": "P-3m1", "share_of_atoms": 0.25, "formation_energy_eV_per_atom": -1.057, "structure_is_from": "the Materials Project"}], "energy_above_that_mixture_meV_per_atom": -6}, "notes_on_the_results": {"notes": ["With a gap as narrow as this crystal's, r²SCAN+rVV10 can put the wrong valley lowest, as it does in Ge.", "Through its 4 Te, Ag shares a face with 1 Zr, edges with 2 Ag, and corners with 2 Ag (Ag–Te–Ag 87°), 2 Cu and 7 Zr. Through its 4 Te, Cu shares edges with 1 Cu and 2 Zr, and corners with 2 Ag, 2 Cu (Cu–Te–Cu 104°) and 2 Zr. Through its 6 Te, Zr shares a face with 1 Ag, edges with 2 Cu and 4 Zr, and corners with 7 Ag and 2 Cu.", "The formation energy is relative to fcc Ag, fcc Cu, ω-Zr (lower in r²SCAN+rVV10 than its usual form) and trigonal Te.", "No moments survive from a start with parallel spins.", "The band gap is indirect, from Γ to the zone-boundary point k = (0, 0, 0.5). The least direct gap lies at a point near k = (0.15, 0, 0.16). Here k is in the reciprocal axes of the conventional cell.", "Spin–orbit coupling changes the gap by at most a third, and on average narrows the direct gaps by under a third of the least one, so the bands are taken not to be inverted by it."]}, "run_times": {"relaxation_and_ground_state": ["The learned potential PET-MAD, first guess at the structure, which DFT may not use (12 atoms): 14 s on 4 vCPUs (Intel Xeon).", "r²SCAN+rVV10 single point, 6 runs (12 atoms): from 8 s (36 k-points, light settings) to 26 s (160 k-points) on 4 vCPUs, summing to 1.8 min.", "r²SCAN+rVV10 relaxation (12 atoms, 60 k-points, 7 steps): 5 s on one H100 GPU.", "r²SCAN+rVV10 single point with band energies (12 atoms, 80 k-points, bands at 131 k-points): 12 s on 16 vCPUs (AMD EPYC).", "r²SCAN+rVV10 single point with band energies, 4 runs (12 atoms, 80 k-points): from 15 s to 40 s (both of those: bands at 10 k-points) on 4 vCPUs (Intel Xeon), summing to 96 s.", "r²SCAN+rVV10+SOC single point with band energies (12 atoms, 36 k-points, bands at 11 k-points): 67 s on 4 vCPUs (Intel Xeon Platinum 8488C).", "r²SCAN+rVV10+SOC single point with band energies (12 atoms, 36 k-points, with a search for the band edges over many further k-points): 15 s on 16 vCPUs (AMD EPYC).", "Together these used 26 vCPU-minutes and 5 s of an H100."]}}